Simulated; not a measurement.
{"material": "a (101) superlattice of rutile TiO₂ and SiO₂, with 1 and 3 planes of cations in turn, stress-free", "wanted": "its permittivity, soft modes and gap, as a capacitor's dielectric", "series": ["a (101) superlattice of rutile TiO₂ and another oxide, with 1 and 3 planes of cations in turn, stress-free: that oxide changes", "a (hkl) superlattice of rutile TiO₂ and SiO₂, with 1 and 3 planes of cations in turn, stress-free: the layers' plane changes", "a (101) superlattice of rutile TiO₂ and SiO₂, stress-free: the number of planes of each changes"], "method": "Plane-wave PAW DFT in VASP 6.6.1 (a patched build, r10), at 0 K and without spin, in a neutral periodic cell, Ti₄Si₁₂O₃₂. It has a cutoff of 600 eV, mostly the GW potentials, a correction for Pulay stress, and 32 k-points, moved a quarter of a step off Γ. The learned potential PET-MAD searched for distortions from 34 shaken starts, and PBEsol relaxed its lowest minimum. Each functional relaxed the atoms and the lattice itself, and went on downhill wherever a vibration at Γ was unstable, alone or with a strain, whose stiffness was taken from the learned potential. So only distortions with this cell's period were tried. Force constants are by central differences: along all 141 directions in PBEsol, and along the soft and polar ones (11 in r²SCAN+rVV10 and 9 in the LDA) in the others, with PBEsol's between the rest. Optical permittivities and Born charges are by perturbation theory, which VASP doesn't have for meta-GGAs. So each permittivity that is labelled r²SCAN+rVV10 has that functional's structure and forces, but PBEsol's optical part and Born charges on that structure. For fields of 1 MV/cm, the atoms are relaxed at fixed strain under the field's forces on their zero-field Born charges, with the symmetry that the field leaves. Gaps are on a finer mesh through Γ. A hybrid's is for the r²SCAN+rVV10 structure, as PBEsol's gap there plus the hybrid's change from it on a coarse mesh. The dielectric-dependent hybrid is PBE0 with its share of exact exchange set to 1 over PBEsol's mean optical permittivity there.", "definitions": "Permittivities are relative and at fixed strain, for one domain with classical ions at 0 K, and have no part from moving walls, hopping defects or carriers. a, b and c are the conventional axes of the ideal rutile structure, as this cell deforms them. Where it shears them, values along a, b and c are along the three perpendicular directions that lie nearest to them. A mean is a third of the trace. A numerical range is for every force constant being 0.1 eV/Å² stiffer or softer, and a permittivity is given as over a value where a direction that carries a dipole is too flat to resolve. The permittivity between two fields is the change in electric displacement over the change in field, each applied to the relaxed cell. An axis's soft mode is the lowest transverse vibration that gives at least a tenth of the ions' permittivity along it, or else the one that gives most. Where several give about a tenth, a slight change in the forces can change which that is. A negative frequency is an imaginary one. A polar distortion is one that allows a polarisation which the ions on their ideal sites wouldn't, and may be only a dopant's off-centring. Shifts are from the nearest ideal sites, less the anions' mean shift. Their polarisation has no part from the electrons, and includes that of the atoms that move around a dopant or vacancy, which isn't ferroelectricity. Space groups hold within 0.012 Å, and coordinations are Hoppe's effective ones. A cell's framework is the bonds of the cations on Ti's sites, up to 1.3 times each one's mean length. The cell counts as its phase while it keeps most of the ideal framework's bonds, gains few others, and keeps roughly its shape, so it may be tilted, distorted, or rebuilt around a dopant.", "known_errors": ["Against measurements, where the first method is judged by marks that were set beforehand. In these checks alone, a cell with any polar distortion counts as having a 1/ε of 0, since none of the measured crystals is ferroelectric.", "1/ε of rutile, anatase, SnO₂ and GeO₂ at room temperature, in r²SCAN+rVV10, PBEsol and the LDA: 7 values are off by a mean 27%, 31% and 21%, or with signs −23%, −31% and −19% (mark 20%). That misses.", "1/ε of rutile, titanates and BaZrO₃ under 50 K, in r²SCAN+rVV10, PBEsol and the LDA: 6 values are off by a mean 32%, 49% and 31%, or with signs −27%, −49% and −2.7% (mark 20%). That misses.", "1/ε between undoped oxides or their axes, in r²SCAN+rVV10, PBEsol and the LDA: 20 changes are off by 23%, 24% and 26% of their mean size (mark 50%); the sign is right in 20, 20 and 20 of 20 (mark 80%). That passes. Scored again afterwards, with each polar cell's own permittivity: 20 changes are off by 24%, 26% and 26% of their mean size; the sign is right in 20, 19 and 20 of 20.", "SrTiO₃'s permittivity between ±1 MV/cm at room temperature, from a fit that is probably extrapolated, and which of two directions in rutile a field lowers more, in r²SCAN+rVV10, PBEsol and the LDA: 1 value is off by 39%, 54% and 17%, or with signs 39%, 54% and 17% (mark 30%); the sign is right in 1, 1 and 1 of 1 (mark 100%). That misses.", "Undoped oxides' soft modes at room temperature, in r²SCAN+rVV10, PBEsol and the LDA: 11 values are off by a mean 17%, 27% and 15%, or with signs −14%, −27% and −9% (mark 15%). That misses.", "Undoped oxides' lattice constants at room temperature, in r²SCAN+rVV10, PBEsol and the LDA: 12 values are off by a mean 0.2%, 0.3% and 1.2%, or with signs −0.2%, −0.3% and −1.2% (mark 0.5%). That passes.", "Undoped oxides' optical permittivity, which for the first method is PBEsol's on its structure, in r²SCAN+rVV10, PBEsol and the LDA: 7 values are off by a mean 15%, 16% and 15%, or with signs 15%, 16% and 15% (mark 10%). That misses.", "Undoped oxides' gaps, mostly optical ones, in HSE06, the dielectric-dependent hybrid, r²SCAN+rVV10, PBEsol and the LDA: 18 values are off by a mean 8%, 6%, 29%, 42% and 40%, or with signs −2.6%, 3.0%, −29%, −42% and −40% (mark 10%); 11 changes are off by 38%, 20%, 38%, 48% and 43% of their mean size (mark 50%); the sign is right in 10, 11, 10, 9 and 10 of 11 (mark 80%). That passes.", "No superlattice has a check against measurements.", "Undoped rutile TiO₂ is much too soft here. Its permittivity in r²SCAN+rVV10 is about 270 along a and 440 along c, against a measured 90 and 167 at room temperature, and 115 and 251 at 4 K (Samara and Peercy). So it probably turns polar too readily with strain or dopants. In PBEsol even the stress-free crystal distorts, by its vibration at (½, ½, ¼), which the real one doesn't.", "A ferroelectric cell's permittivity is that of one frozen domain. So a dopant or strain that makes it more polar can lower it here, and yet raise it at room temperature, by bringing the Curie point nearer. No such permittivity has a check against measurements.", "A finer k-mesh moved a soft mode's force constant by up to 0.1 eV/Å² in rutile, anatase and SrTiO₃, which is about 3% of a permittivity of 100, and 30% of one of 1,000. Equivalent axes can differ by as much. Four cases were repeated whole on finer meshes, which moved their gaps by under 1%.", "In the first 63 repeats in Quantum ESPRESSO, with other potentials, PBEsol's 1/ε differed by a median 3%. Soft crystals differed more: KTaO₃'s permittivity was about 330 here and 2,500 there, and BaO's 109 and 75.", "The learned potential slightly favours polar forms. Of the first 135 cells that were searched again from another seed, two ended lower, by 1 and 4 meV per formula unit. "], "doubts": ["Some of these results are doubtful; see the notes after them."], "static_permittivity_normal_to_the_layers": {"r²SCAN+rVV10": 18.7, "PBEsol": 16.7, "LDA": 15.8}, "static_permittivity_along_a_b_c": {"r²SCAN+rVV10": [70.4, 374, 21.3], "PBEsol": [41.9, 46.6, 17.9], "LDA": [36.7, 41.8, 16.8]}, "mean_static_permittivity": {"r²SCAN+rVV10": 155, "PBEsol": 35.5, "LDA": 31.8}, "principal_static_permittivities": {"r²SCAN+rVV10": [15.0, 76.7, 374], "PBEsol": [14.8, 44.9, 46.6], "LDA": [14.3, 39.3, 41.8]}, "optical_permittivity_along_a_b_c": {"PBEsol on the r²SCAN+rVV10 structure": [4.61, 4.66, 4.79], "PBEsol": [4.57, 4.57, 4.78], "LDA": [4.56, 4.55, 4.74]}, "normal to the layers": {"static_permittivity's_numerical_range": {"r²SCAN+rVV10": [18.3, 19.2], "PBEsol": [16.6, 16.9], "LDA": [15.6, 15.9]}, "permittivity_between_fields_of_±1_MV_per_cm": {"r²SCAN+rVV10": 19.0, "PBEsol": 16.7, "LDA": 15.8}, "polarisation_gained_in_each_field_uC_per_cm2": {"r²SCAN+rVV10": [1.59, 1.59], "PBEsol": [1.39, 1.39], "LDA": [1.31, 1.31]}, "energy_stored_in_each_field_J_per_cm3": {"r²SCAN+rVV10": [0.8, 0.8], "PBEsol": [0.7, 0.7], "LDA": [0.65, 0.65]}}, "soft_mode_along_a_b_c_per_cm": {"r²SCAN+rVV10": [81, 34, 81], "PBEsol": [104, 97, 104], "LDA": [110, 100, 110]}, "its_share_of_the_ions'_permittivity": {"r²SCAN+rVV10": [0.8, 0.97, 0.36], "PBEsol": [0.64, 0.71, 0.2], "LDA": [0.61, 0.69, 0.17]}, "the_cell's_lowest_and_highest_optical_vibration_per_cm": {"PBEsol": [96, 922]}, "gap_eV": {"r²SCAN+rVV10": 1.88, "PBEsol": 1.59, "LDA": 1.56, "HSE06": 3.22, "dielectric-dependent hybrid": 3.6}, "dielectric-dependent_hybrid's_share_of_exact_exchange": 0.213, "space_group": {"r²SCAN+rVV10": "P2_1, with a polar distortion", "PBEsol": "P2_1, with a polar distortion", "LDA": "P2_1, with a polar distortion"}, "a_b_c_A": {"r²SCAN+rVV10": [4.253, 4.272, 2.764], "PBEsol": [4.267, 4.286, 2.774], "LDA": [4.231, 4.25, 2.762]}, "angles_deg": {"r²SCAN+rVV10": [90.0, 89.5, 90.0], "PBEsol": [90.0, 89.4, 90.0], "LDA": [90.0, 89.4, 90.0]}, "volume_per_formula_unit_A3": {"r²SCAN+rVV10": 25.11, "PBEsol": 25.36, "LDA": 24.83}, "mean_polar_shift_of_Ti_along_a_b_c_A": {"r²SCAN+rVV10": [0.0, 0.035, 0.0], "PBEsol": [0.0, 0.113, 0.0], "LDA": [0.0, 0.116, 0.0]}, "polarisation_of_the_ions'_shifts_by_formal_charges_uC_per_cm2": {"r²SCAN+rVV10": 2.5, "PBEsol": 7.9, "LDA": 8.2}, "saddles_that_it_left": {"PBEsol": ["P2_1/c, with a vibration of 72i per cm, for a gain of 0.70 meV per formula unit"]}, "what_explains_them_in_r²SCAN+rVV10": {"by_element": {"Ti": {"mean_bond_A": 1.927, "shortest_bond_A": 1.893, "coordination": 5.9, "largest_shift_A": 0.04, "mean_PBEsol_born_charge_along_a_b_c_e": [5.87, 6.23, 5.04]}, "Si": {"mean_bond_A": 1.784, "shortest_bond_A": 1.747, "coordination": 5.9, "largest_shift_A": 0.11, "mean_PBEsol_born_charge_along_a_b_c_e": [3.95, 3.89, 4.64]}, "O": {"largest_shift_A": 0.2, "mean_PBEsol_born_charge_along_a_b_c_e": [-2.22, -2.24, -2.37]}}, "framework's_bonds": {"ideal": 96, "lost": 0, "new": 0}, "valence_edge": {"over_the_mean_potential_at_the_oxygen_cores_eV": 123.4, "elements'_shares": {"O": 1.0}}, "conduction_edge": {"over_the_mean_potential_at_the_oxygen_cores_eV": 125.28, "elements'_shares": {"Ti": 0.86, "O": 0.12}}}, "changes": {"from": "rutile TiO₂, stress-free", "1000 over the mean static permittivity": {"r²SCAN+rVV10": 3.3, "PBEsol": 26.1, "LDA": 27.4, "methods_agree_on_the_sign": "yes"}, "the gap, in eV": {"r²SCAN+rVV10": -0.33, "PBEsol": -0.28, "LDA": -0.28, "HSE06": -0.18, "dielectric-dependent hybrid": 0.6, "methods_agree_on_the_sign": "no"}}, "r²SCAN+rVV10_structure": {"cell_A": [[0.0, 4.272, 0.0], [8.529, 0.0, 5.566], [8.481, 0.0, -5.49]], "fractional_positions": {"Ti": "0.5075 0.0009 0.2507; 0.0075 0.9991 0.9993; 0.5075 0.0009 0.7507; 0.0075 0.9991 0.4993", "Si": "0.5040 0.2608 0.9936; 0.5040 0.2608 0.4936; 0.9953 0.2613 0.2444; 0.4994 0.5003 0.2500; 0.9994 0.4997 0.0000; 0.4953 0.7387 0.0056; 0.9953 0.2613 0.7444; 0.4994 0.5003 0.7500; 0.9994 0.4997 0.5000; 0.4953 0.7387 0.5056; 0.0040 0.7392 0.2564; 0.0040 0.7392 0.7564", "O": "0.1747 0.0925 0.3097; 0.3238 0.0920 0.0607; 0.7043 0.1897 0.1606; 0.1938 0.3327 0.0724; 0.1747 0.0925 0.8097; 0.3238 0.0920 0.5607; 0.7043 0.1897 0.6606; 0.7939 0.1886 0.4111; 0.1938 0.3327 0.5724; 0.3047 0.3328 0.3224; 0.6907 0.4279 0.4201; 0.8079 0.4280 0.1702; 0.1907 0.5721 0.3299; 0.3079 0.5720 0.0798; 0.6938 0.6673 0.1776; 0.2043 0.8103 0.0894; 0.7939 0.1886 0.9111; 0.3047 0.3328 0.8224; 0.6907 0.4279 0.9201; 0.8079 0.4280 0.6702; 0.1907 0.5721 0.8299; 0.3079 0.5720 0.5798; 0.6938 0.6673 0.6776; 0.8047 0.6672 0.4276; 0.2043 0.8103 0.5894; 0.2939 0.8114 0.3389; 0.6747 0.9075 0.4403; 0.8238 0.9080 0.1893; 0.8047 0.6672 0.9276; 0.2939 0.8114 0.8389; 0.6747 0.9075 0.9403; 0.8238 0.9080 0.6893"}}, "notes_on_the_results": {"doubts": ["The functionals differ more than twofold on the polarisation of its ions' shifts, so their static permittivities are for different states.", "In r²SCAN+rVV10, PBEsol and the LDA the cell is polar, so its permittivity may be a frozen ferroelectric's, and far from that at room temperature."]}, "run_times": ["a search with the learned potential PET-MAD (48 atoms): 112 s on 16 vCPUs (Intel Xeon).", "PBEsol relaxation in VASP, 4 runs (48 atoms): 723 to 1,626 s each on 32 vCPUs (AMD EPYC).", "PBEsol forces on displaced atoms in VASP, 61 runs (48 atoms): 401 to 1,352 s each on 32 vCPUs (AMD EPYC, Intel Xeon).", "r²SCAN+rVV10 relaxation in VASP, 2 runs (48 atoms): 2,112 to 2,658 s each on 32 vCPUs (AMD EPYC).", "PBEsol permittivity and Born charges by perturbation theory in VASP, 2 runs (48 atoms): 3,975 to 4,000 s each on 32 vCPUs (AMD EPYC).", "r²SCAN+rVV10 forces on displaced atoms in VASP, 9 runs (48 atoms): 806 to 1,413 s each on 32 vCPUs (AMD EPYC, Intel Xeon).", "r²SCAN+rVV10 relaxation under constant forces in VASP, 2 runs (48 atoms): 1,814 to 5,554 s each on 32 vCPUs (AMD EPYC, Intel Xeon).", "r²SCAN+rVV10 levels on a fine mesh in VASP (48 atoms): 289 s on 32 vCPUs (Intel Xeon).", "PBEsol relaxation under constant forces in VASP (48 atoms): 832 s on 32 vCPUs (AMD EPYC).", "PBEsol levels on a fine mesh in VASP, 2 runs (48 atoms): 221 to 312 s each on 32 vCPUs (AMD EPYC).", "LDA relaxation in VASP (48 atoms): 607 s on 32 vCPUs (Intel Xeon).", "LDA forces on displaced atoms in VASP, 6 runs (48 atoms): 358 to 840 s each on 32 vCPUs (AMD EPYC, Intel Xeon).", "LDA permittivity and Born charges by perturbation theory in VASP (48 atoms): 3,396 s on 32 vCPUs (AMD EPYC).", "LDA relaxation under constant forces in VASP (48 atoms): 425 s on 32 vCPUs (Intel Xeon).", "LDA levels on a fine mesh in VASP (48 atoms): 234 s on 32 vCPUs (AMD EPYC).", "HSE06 single point in VASP (48 atoms): 990 s on 32 vCPUs (AMD EPYC).", "dielectric-dependent hybrid single point in VASP (48 atoms): 2,028 s on 32 vCPUs (Intel Xeon)."]}